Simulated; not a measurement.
{"formula": "Zr2Co2Zn", "space_group": "P4/mbm", "property": "magnetic ground state among collinear orders", "method": {"name": "r²SCAN", "program": "dft", "known_error": "On metals of V to Ni other than oxides and halides in our tests, it told rightly whether a magnet has a net moment or is an antiferromagnet in 82 of 96, made strong magnets' net moments 14% too large on average, and gave moments to 13 of 22 that have no magnetic order. Its competing phases and elements may have used any of our builds. Put on one zero, their energies agreed within 0.13 meV per atom in nine of ten, but about one magnetic run in fifty ended in another state."}, "notes": ["The moments are spins alone, and a site's is that within a sphere whose radius is about 0.4 of its atom's shortest bond.", "r²SCAN puts the magnetic metals Cr, Fe and Co too low in energy beside many of their compounds, so one that has been made can seem unstable, most of all where that element is among its competing phases.", "Plain r²SCAN's moments in the antiferromagnetic metals that we tested were about right where the measured ones are large, but 1 to 2 μB too high where those are about 2 μB or less. Plain r²SCAN also gives moments, small or large, to many metals that have no magnetic order."], "caution": "Some of these results are doubtful; see the notes after them.", "structure": {"cell": {"a": 6.969, "c": 3.332}, "sites": [["Zr", "4g", 0.18, 0.68, 0], ["Co", "4h", 0.3813, 0.8813, 0.5], ["Zn", "2b", 0, 0, 0.5]], "relaxed_in": "r²SCAN", "starting_structure": "a calculated one from the Open Quantum Materials Database"}, "values": {"magnetic_order": "antiferromagnetic", "kind_of_order_is_decided_in_this_method": true, "net_moment_μB_per_formula_unit": 0.0, "site_moments_μB": {"Zr": [0.18, -0.18, 0.0], "Co": [1.17, -1.17]}, "list_of_orders": [{"order": "the ground state's order (spins opposed in none of the Co–Co pairs at 2.33 Å, none at 3.35 Å and half at 3.93 Å)", "energy_meV_per_magnetic_atom": -9.0}, {"order": "spins opposed in none of the Co–Co pairs at 2.33 Å, none at 3.35 Å and all at 3.93 Å", "energy_meV_per_magnetic_atom": -7.7}, {"order": "parallel spins", "energy_meV_per_magnetic_atom": 0}, {"order": "spins opposed in none of the Co–Co pairs at 2.33 Å, all at 3.35 Å and all at 3.93 Å", "energy_meV_per_magnetic_atom": 4.8}, {"order": "spins opposed in all of the Co–Co pairs at 2.33 Å, none at 3.35 Å and half at 3.93 Å", "energy_meV_per_magnetic_atom": 92}]}, "ground_state": {"method": "r²SCAN", "program": "dft", "energy_above_hull_meV_per_atom": 84}, "notes_on_the_results": {"notes": ["By their coarse meshes of k-points, the list's energies can be several meV off.", "Another structure of this formula, one from OQMD in space group Immm, lies 44 meV per atom below the crystal.", "Spins are parallel out to 3.33 Å, and opposed in half of the Co–Co pairs at 3.94 Å and in none at 4.07 Å. The spins form alternating (110) layers, 1.2 to 2.6 Å apart.", "This is the lowest state found from 12 collinear starts. The list's distances and energies, per Co, are from rougher runs with fewer k-points, on the structure relaxed from parallel spins. With the two compared states relaxed and with the full k-points, this state lies 10.6 meV per Co below parallel spins. The list leaves out further states, from +20 up.", "In its magnetic order, a distortion strains the crystal by up to 0.4%, which is averaged out in the structure that is given."]}}